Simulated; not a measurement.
{"material": "amorphous Si₀.₇Zn₀.₃O₁.₇ on monolayer WS₂", "family": "amorphous insulators on monolayer channels", "design": {"channel": "WS2", "host": "Si", "guest": "Zn", "share": 0.3, "nitrogen": 0}, "what": "one periodic stack of amorphous Si₀.₇Zn₀.₃O₁.₇ and monolayer WS₂, with two interfaces", "formula": "W12Zn15H8O89S24Si35", "method": "A stack is periodic, with one perfect trigonal prismatic sheet of 12 formula units between the two faces of a film of the insulator. The film was melted and quenched alone by the learned potential PET-MAD, with every mass set to 25 u, and four hydrogens on each face, which extra anions balance (two H₂O in an oxide). Restraints kept it within 21 Å, the anions apart, and each hydrogen on an anion near its face. That potential, with D3's dispersion, laid the sheet on the film and set the stack's height. Then r²SCAN+rVV10 relaxed its atoms for up to about eight steps at Γ, and r²SCAN at one other k-point lined up the sheet and the film's middle by the potentials at their atoms. The insulator's edges are medians over 6 cells of the glass alone, which PET-MAD quenched and r²SCAN relaxed. They are from PBE0 with 1/ε∞ of exact exchange, in one snapshot of PET-MAD's zero-point and 300 K vibrations. The sheet is cut from the 2H crystal, as r²SCAN+rVV10 relaxes that. Its edges are the free sheet's in HSE06, each moved as spin–orbit coupling moves r²SCAN's. The code is our DFT code, but for the crystal, the spin–orbit shifts and the glass's ε∞, which are VASP's.", "check_against_measurements": {"summary": "This method failed its check, against 20 barriers for holes by photoemission on MoS₂ and WS₂ of one or more layers. A change of insulator was 1.31 eV off (root mean square), where 0.5 was allowed and predicting no change gives 1.28. The values were 1.0 eV off, and the worst, one each of TiO₂ and ZnO, 2.5 eV. Three changes of channel on silica were 0.95 eV off, against 0.57. Six conduction edges by internal photoemission were from 0.4 eV too low to 1.4 eV too high. These figures are from before hydrogen was tethered to the anions in the melt. The channel's gap, which the barrier for electrons subtracts, is unchecked, as are the density, the permittivity and the bonds.", "properties": {}}, "caveats": ["The barriers rest on the dipoles of the film's faces, which the potential and the assumed amount of hydrogen set, and the standard errors leave that out. The potential feels no long-range field, and nothing keeps a film unpolarised. So a stack's barriers are for the film's middle, between faces whose own can differ by 2 eV. An insulator that is grown on a sheet may meet it quite differently, and its screening of the sheet's gap isn't included.", "A stack has a gap if r²SCAN gives it over 0.3 eV at its one k-point. The others are averaged in, and the mean is unsound if they are the majority.", "By our own rule, a cell is partly crystallised if its cations' strongest Bragg peak is over half a perfect crystal's. Glassy ones have 0.15 to 0.4 of it, and some lie between.", "The hybrid's gaps of these glasses can miss those of real films by about 2 eV either way. Silica's is 9.9 eV against a measured 8.9 (Afanas'ev and Stesmans, 2000).", "The quick quench leaves defects in some films, such as molecules of water, or silicon with under four anions."], "against_photoemission": "This very pair wasn't compared. In the check's SiO₂ on monolayer WS₂, the barrier for holes is 0.97 eV above one group's measured value. In the check's SiO₂ on multilayer WS₂, the insulator's conduction edge over the channel's valence edge is 0.59 eV above one group's measured value, and the barrier for holes is 0.85 eV above one group's measured value. This design may miss by another amount.", "this_stack": {"electron_barrier_ev": 1.587, "hole_barrier_ev": 3.923, "r2scan_gap_at_one_k_point_ev": 2.403}, "mean_of_all_stacks": {"electron_barrier_ev": 1.746, "hole_barrier_ev": 3.765, "percent_with_a_gap": 100.0}, "partly_crystallised": false, "strongest_bragg_peak_of_the_cations": 0.239, "closest_pair_across_without_hydrogen": {"atoms": "S–Zn", "angstrom": 2.41}, "hydrogens_on_no_anion": 0, "oxygens_with_two_or_more_hydrogens": 1, "silicons_with_under_four_anions": 0, "quench_ps": 13.8, "structure_from_learned_potential": {"lattice_angstrom": [[10.97, 0.0, 0.0], [-5.485, 9.5, 0.0], [0.0, 0.0, 26.409]], "sites_fractional": [["W", 0.1657, 0.677, 0.0548], ["S", 0.8322, 0.3452, 0.9974], ["S", 0.8312, 0.3428, 0.1146], ["W", 0.333, 0.0088, 0.054], ["S", 0.998, 0.6755, 0.9957], ["S", 0.9994, 0.6774, 0.114], ["W", 0.1659, 0.1768, 0.0556], ["S", 0.8313, 0.8428, 0.9957], ["S", 0.8329, 0.8434, 0.1144], ["W", 0.3338, 0.5092, 0.0562], ["S", 0.9997, 0.1753, 0.9969], ["S", 0.9983, 0.1758, 0.1148], ["W", 0.4981, 0.8419, 0.055], ["S", 0.1661, 0.5072, 0.9974], ["S", 0.1649, 0.51, 0.1145], ["W", 0.4986, 0.3428, 0.055], ["S", 0.165, 0.0103, 0.9956], ["S", 0.1663, 0.0078, 0.1128], ["W", 0.6652, 0.6761, 0.0554], ["S", 0.332, 0.3431, 0.9966], ["S", 0.3325, 0.3418, 0.1151], ["W", 0.8321, 0.0091, 0.0553], ["S", 0.4986, 0.6749, 0.9962], ["S", 0.4996, 0.6772, 0.115], ["W", 0.6647, 0.1759, 0.0551], ["S", 0.3322, 0.8415, 0.9951], ["S", 0.3317, 0.843, 0.1138], ["W", 0.8317, 0.5108, 0.0557], ["S", 0.5001, 0.1774, 0.9952], ["S", 0.4976, 0.1752, 0.1132], ["W", 0.9976, 0.8418, 0.0545], ["S", 0.6655, 0.51, 0.996], ["S", 0.6643, 0.509, 0.1145], ["W", 0.998, 0.3413, 0.0557], ["S", 0.6658, 0.0094, 0.9961], ["S", 0.665, 0.0097, 0.1143], ["O", 0.4897, 0.0826, 0.4618], ["Zn", 0.8511, 0.371, 0.8867], ["O", 0.8243, 0.8748, 0.6839], ["O", 0.7936, 0.2878, 0.4463], ["Si", 0.5703, 0.3682, 0.5626], ["O", 0.401, 0.5982, 0.5], ["Zn", 0.036, 0.8968, 0.7117], ["O", 0.7625, 0.6949, 0.8579], ["O", 0.0763, 0.0581, 0.2175], ["O", 0.3097, 0.9849, 0.5389], ["O", 0.717, 0.9341, 0.6019], ["O", 0.0433, 0.6439, 0.3932], ["O", 0.324, 0.6948, 0.6904], ["Si", 0.9585, 0.0588, 0.3342], ["Zn", 0.5317, 0.8881, 0.6286], ["Si", 0.3265, 0.3439, 0.8581], ["O", 0.0958, 0.0896, 0.4595], ["Zn", 0.4068, 0.3714, 0.6933], ["Si", 0.7163, 0.3841, 0.7489], ["O", 0.2297, 0.8508, 0.4517], ["O", 0.4358, 0.8509, 0.5076], ["O", 0.4005, 0.9647, 0.6313], ["Zn", 0.0187, 0.1833, 0.7011], ["O", 0.9446, 0.6381, 0.8234], ["O", 0.7632, 0.496, 0.3953], ["O", 0.8402, 0.6529, 0.6648], ["O", 0.1826, 0.3227, 0.8856], ["O", 0.5555, 0.2151, 0.2243], ["O", 0.2884, 0.3606, 0.4528], ["Si", 0.0377, 0.3771, 0.3192], ["Si", 0.7788, 0.5648, 0.8371], ["Si", 0.9458, 0.9562, 0.4409], ["Si", 0.7618, 0.8348, 0.8392], ["Si", 0.4133, 0.5248, 0.4481], ["Si", 0.249, 0.146, 0.7661], ["O", 0.4272, 0.0442, 0.3188], ["O", 0.5462, 0.5584, 0.6742], ["O", 0.0614, 0.6478, 0.2324], ["O", 0.8921, 0.6162, 0.3126], ["Si", 0.3507, 0.6176, 0.3422], ["O", 0.1849, 0.5065, 0.3381], ["Si", 0.4995, 0.9409, 0.3279], ["O", 0.976, 0.6384, 0.5829], ["O", 0.0453, 0.5384, 0.8887], ["O", 0.0892, 0.3678, 0.7229], ["O", 0.9839, 0.8355, 0.4247], ["Zn", 0.6301, 0.1989, 0.5096], ["O", 0.429, 0.6662, 0.782], ["Si", 0.2591, 0.8874, 0.7862], ["O", 0.3387, 0.661, 0.8807], ["O", 0.4465, 0.5083, 0.8508], ["O", 0.2831, 0.0407, 0.7993], ["O", 0.5851, 0.9661, 0.379], ["Zn", 0.3637, 0.5701, 0.6449], ["O", 0.6499, 0.31, 0.3035], ["O", 0.2778, 0.3698, 0.6343], ["O", 0.3535, 0.2028, 0.7192], ["Si", 0.9184, 0.6385, 0.2524], ["O", 0.4013, 0.2726, 0.8902], ["Si", 0.9499, 0.7418, 0.6191], ["O", 0.7839, 0.5007, 0.226], ["Si", 0.0661, 0.7534, 0.4377], ["O", 0.6233, 0.0489, 0.8477], ["O", 0.6602, 0.3924, 0.5121], ["O", 0.0727, 0.0095, 0.3153], ["Si", 0.7444, 0.9097, 0.7289], ["Zn", 0.237, 0.8117, 0.6746], ["Si", 0.1487, 0.2452, 0.4817], ["O", 0.0249, 0.2811, 0.4704], ["Si", 0.9022, 0.5347, 0.3617], ["O", 0.4236, 0.3642, 0.5556], ["O", 0.0262, 0.3847, 0.2575], ["O", 0.5804, 0.8513, 0.7087], ["O", 0.0859, 0.0681, 0.7448], ["Si", 0.891, 0.2852, 0.4919], ["O", 0.6019, 0.799, 0.8567], ["O", 0.255, 0.3339, 0.2579], ["O", 0.6661, 0.4872, 0.6019], ["O", 0.9169, 0.4008, 0.3448], ["O", 0.0955, 0.8479, 0.6466], ["Zn", 0.7399, 0.5401, 0.4642], ["O", 0.8736, 0.2212, 0.9096], ["O", 0.6117, 0.0305, 0.2798], ["O", 0.4136, 0.3424, 0.3388], ["O", 0.6319, 0.2303, 0.7717], ["O", 0.9347, 0.293, 0.8105], ["Si", 0.0097, 0.4091, 0.7639], ["O", 0.0148, 0.2257, 0.3361], ["O", 0.4315, 0.5733, 0.3012], ["Si", 0.9824, 0.9473, 0.2618], ["O", 0.9749, 0.6509, 0.4862], ["O", 0.7288, 0.4398, 0.878], ["O", 0.5317, 0.4412, 0.2492], ["Si", 0.0843, 0.6328, 0.8373], ["O", 0.8159, 0.0759, 0.7348], ["Zn", 0.6676, 0.1264, 0.4133], ["O", 0.9284, 0.7892, 0.2411], ["O", 0.1902, 0.6399, 0.533], ["O", 0.4151, 0.7074, 0.5907], ["O", 0.282, 0.1367, 0.6089], ["Zn", 0.7447, 0.1521, 0.785], ["O", 0.5625, 0.5298, 0.4405], ["Zn", 0.189, 0.4945, 0.9067], ["Zn", 0.7611, 0.9692, 0.5305], ["O", 0.2096, 0.7962, 0.8378], ["Si", 0.365, 0.9437, 0.4878], ["Si", 0.3751, 0.0655, 0.5924], ["O", 0.8594, 0.9793, 0.2837], ["O", 0.7776, 0.1503, 0.5254], ["Si", 0.3592, 0.6946, 0.5331], ["Si", 0.0242, 0.5875, 0.5338], ["O", 0.882, 0.4289, 0.7397], ["Si", 0.4048, 0.417, 0.2881], ["O", 0.9901, 0.1014, 0.6345], ["O", 0.8919, 0.8381, 0.5929], ["Si", 0.4269, 0.7682, 0.7393], ["Si", 0.6358, 0.3783, 0.2485], ["O", 0.3871, 0.7745, 0.3249], ["Si", 0.4496, 0.6573, 0.8438], ["O", 0.6532, 0.3968, 0.6937], ["O", 0.4013, 0.8886, 0.7647], ["Si", 0.8617, 0.9476, 0.6267], ["O", 0.9409, 0.4198, 0.5291], ["Si", 0.6764, 0.5308, 0.6611], ["O", 0.8237, 0.8967, 0.482], ["Si", 0.2752, 0.2738, 0.5872], ["O", 0.751, 0.8246, 0.7769], ["O", 0.8941, 0.9985, 0.3893], ["O", 0.2695, 0.2723, 0.8032], ["Zn", 0.9872, 0.1834, 0.8593], ["O", 0.5338, 0.2046, 0.5785], ["Si", 0.5576, 0.1457, 0.2801], ["O", 0.7007, 0.5013, 0.7829], ["O", 0.1216, 0.557, 0.7916], ["Zn", 0.5719, 0.4302, 0.3769], ["O", 0.1609, 0.2418, 0.5431], ["O", 0.393, 0.6069, 0.4003], ["O", 0.8799, 0.9835, 0.8582], ["O", 0.1506, 0.8218, 0.7392], ["H", 0.0623, 0.5595, 0.2355], ["H", 0.1022, 0.0238, 0.188], ["H", 0.2168, 0.2365, 0.2477], ["H", 0.0943, 0.3647, 0.2416], ["H", 0.5963, 0.9497, 0.8542], ["H", 0.5393, 0.0538, 0.8409], ["H", 0.7844, 0.1356, 0.9125], ["H", 0.5032, 0.3199, 0.8868]]}, "structure_after_r2scan": {"lattice_angstrom": [[10.97, 0.0, 0.0], [-5.485, 9.5, 0.0], [0.0, 0.0, 26.409]], "sites_fractional": [["W", 0.1673, 0.6837, 0.0539], ["S", 0.8344, 0.3521, 0.9963], ["S", 0.8331, 0.3489, 0.1141], ["W", 0.3351, 0.0153, 0.053], ["S", 0.9997, 0.6824, 0.9944], ["S", 0.0014, 0.6841, 0.1136], ["W", 0.1679, 0.1833, 0.0546], ["S", 0.833, 0.849, 0.9946], ["S", 0.8348, 0.8496, 0.1138], ["W", 0.3362, 0.5158, 0.0554], ["S", 0.0019, 0.1821, 0.9955], ["S", 0.0006, 0.1821, 0.1144], ["W", 0.5002, 0.8485, 0.0542], ["S", 0.1688, 0.5138, 0.9965], ["S", 0.1673, 0.5165, 0.1138], ["W", 0.5009, 0.349, 0.0541], ["S", 0.1672, 0.0168, 0.9943], ["S", 0.1687, 0.0145, 0.1122], ["W", 0.6673, 0.6828, 0.0547], ["S", 0.3347, 0.35, 0.9955], ["S", 0.3352, 0.3486, 0.1146], ["W", 0.8345, 0.016, 0.0544], ["S", 0.501, 0.6817, 0.9951], ["S", 0.5016, 0.6837, 0.1144], ["W", 0.667, 0.1825, 0.0541], ["S", 0.3343, 0.8482, 0.9939], ["S", 0.3338, 0.8494, 0.1133], ["W", 0.834, 0.5174, 0.0549], ["S", 0.5019, 0.1834, 0.994], ["S", 0.4996, 0.181, 0.1127], ["W", 0.9999, 0.8487, 0.0537], ["S", 0.6675, 0.5169, 0.995], ["S", 0.6663, 0.5156, 0.114], ["W", 0.9998, 0.3474, 0.0549], ["S", 0.6673, 0.0152, 0.995], ["S", 0.6669, 0.0158, 0.1137], ["O", 0.4921, 0.0833, 0.4631], ["Zn", 0.8469, 0.3737, 0.8917], ["O", 0.8193, 0.8717, 0.6834], ["O", 0.7926, 0.2879, 0.4471], ["Si", 0.5688, 0.3676, 0.5636], ["O", 0.3989, 0.5964, 0.5003], ["Zn", 0.0327, 0.8954, 0.7115], ["O", 0.7635, 0.6961, 0.8571], ["O", 0.0875, 0.0598, 0.2198], ["O", 0.3098, 0.9836, 0.5392], ["O", 0.7143, 0.9326, 0.6015], ["O", 0.0455, 0.6428, 0.3941], ["O", 0.3191, 0.6921, 0.6901], ["Si", 0.9627, 0.0584, 0.3352], ["Zn", 0.5303, 0.8862, 0.6296], ["Si", 0.3267, 0.3419, 0.8564], ["O", 0.0966, 0.0883, 0.4597], ["Zn", 0.406, 0.3666, 0.6935], ["Si", 0.7139, 0.3819, 0.7495], ["O", 0.2323, 0.8502, 0.452], ["O", 0.4376, 0.8506, 0.5085], ["O", 0.3985, 0.9627, 0.6314], ["Zn", 0.0145, 0.1811, 0.7011], ["O", 0.9414, 0.6324, 0.8235], ["O", 0.7652, 0.4957, 0.3963], ["O", 0.838, 0.651, 0.6656], ["O", 0.1824, 0.32, 0.8837], ["O", 0.5616, 0.2145, 0.2252], ["O", 0.2878, 0.3598, 0.4524], ["Si", 0.0401, 0.3753, 0.3204], ["Si", 0.7762, 0.5632, 0.8373], ["Si", 0.9468, 0.9546, 0.4413], ["Si", 0.7591, 0.8339, 0.8384], ["Si", 0.4136, 0.5238, 0.4484], ["Si", 0.2454, 0.1429, 0.765], ["O", 0.4287, 0.0418, 0.3177], ["O", 0.5423, 0.5564, 0.676], ["O", 0.0657, 0.647, 0.2348], ["O", 0.8931, 0.6142, 0.3138], ["Si", 0.3537, 0.6167, 0.3423], ["O", 0.1878, 0.5055, 0.3385], ["Si", 0.5011, 0.9398, 0.3287], ["O", 0.9721, 0.6346, 0.5836], ["O", 0.0435, 0.5328, 0.8883], ["O", 0.0872, 0.3686, 0.7199], ["O", 0.9853, 0.834, 0.4255], ["Zn", 0.6315, 0.1988, 0.5116], ["O", 0.4267, 0.6639, 0.7811], ["Si", 0.2532, 0.8833, 0.7861], ["O", 0.3344, 0.658, 0.879], ["O", 0.4463, 0.5071, 0.8499], ["O", 0.277, 0.0369, 0.7988], ["O", 0.5819, 0.965, 0.3809], ["Zn", 0.3596, 0.5669, 0.6459], ["O", 0.6529, 0.3086, 0.3048], ["O", 0.2785, 0.3681, 0.6343], ["O", 0.3468, 0.1936, 0.7169], ["Si", 0.9221, 0.638, 0.2536], ["O", 0.4008, 0.2687, 0.8873], ["Si", 0.9466, 0.7392, 0.6194], ["O", 0.7876, 0.5005, 0.2273], ["Si", 0.0681, 0.7527, 0.4384], ["O", 0.6203, 0.0462, 0.8474], ["O", 0.6628, 0.3933, 0.5141], ["O", 0.0771, 0.0087, 0.3173], ["Si", 0.7396, 0.9073, 0.7283], ["Zn", 0.2355, 0.8134, 0.6748], ["Si", 0.1482, 0.2444, 0.4813], ["O", 0.0236, 0.2786, 0.4693], ["Si", 0.9043, 0.5331, 0.3628], ["O", 0.4215, 0.361, 0.5548], ["O", 0.0243, 0.3801, 0.2589], ["O", 0.5754, 0.8491, 0.7079], ["O", 0.0814, 0.0665, 0.7446], ["Si", 0.8918, 0.2847, 0.4919], ["O", 0.5989, 0.7965, 0.856], ["O", 0.2571, 0.3324, 0.2591], ["O", 0.6606, 0.4869, 0.6033], ["O", 0.9198, 0.3994, 0.3465], ["O", 0.0926, 0.8474, 0.6462], ["Zn", 0.7395, 0.5376, 0.4651], ["O", 0.8665, 0.2175, 0.9076], ["O", 0.6188, 0.0313, 0.2823], ["O", 0.4156, 0.3416, 0.3403], ["O", 0.6296, 0.2279, 0.7721], ["O", 0.9367, 0.2881, 0.8077], ["Si", 0.0085, 0.407, 0.7625], ["O", 0.0191, 0.2251, 0.3382], ["O", 0.435, 0.5718, 0.3019], ["Si", 0.9895, 0.9483, 0.2631], ["O", 0.978, 0.6512, 0.487], ["O", 0.7237, 0.439, 0.8786], ["O", 0.5343, 0.4382, 0.2506], ["Si", 0.0817, 0.6278, 0.8372], ["O", 0.8107, 0.0735, 0.7337], ["Zn", 0.6643, 0.1264, 0.4147], ["O", 0.9345, 0.79, 0.2429], ["O", 0.1916, 0.642, 0.535], ["O", 0.4164, 0.7055, 0.5914], ["O", 0.2788, 0.1342, 0.6083], ["Zn", 0.7439, 0.1504, 0.7861], ["O", 0.5622, 0.5272, 0.4415], ["Zn", 0.1889, 0.491, 0.9067], ["Zn", 0.7588, 0.9669, 0.5303], ["O", 0.2048, 0.7926, 0.8377], ["Si", 0.3668, 0.9433, 0.4884], ["Si", 0.3735, 0.0642, 0.5928], ["O", 0.8664, 0.9815, 0.284], ["O", 0.779, 0.1497, 0.5256], ["Si", 0.3599, 0.694, 0.5341], ["Si", 0.0249, 0.5867, 0.5348], ["O", 0.8792, 0.427, 0.7397], ["Si", 0.407, 0.4146, 0.289], ["O", 0.9871, 0.0983, 0.6341], ["O", 0.8872, 0.8338, 0.5929], ["Si", 0.422, 0.7653, 0.739], ["Si", 0.6397, 0.377, 0.2494], ["O", 0.3899, 0.7733, 0.3248], ["Si", 0.4472, 0.6548, 0.8429], ["O", 0.6489, 0.3942, 0.6944], ["O", 0.3957, 0.8854, 0.7641], ["Si", 0.8582, 0.9447, 0.6264], ["O", 0.9439, 0.4193, 0.5291], ["Si", 0.6733, 0.5301, 0.6626], ["O", 0.8248, 0.8957, 0.4825], ["Si", 0.2734, 0.2722, 0.5869], ["O", 0.7458, 0.8218, 0.776], ["O", 0.8943, 0.9956, 0.3896], ["O", 0.2728, 0.2743, 0.8005], ["Zn", 0.9864, 0.184, 0.8589], ["O", 0.5324, 0.204, 0.5795], ["Si", 0.5628, 0.1448, 0.2807], ["O", 0.6983, 0.4997, 0.783], ["O", 0.1199, 0.5545, 0.7907], ["Zn", 0.5747, 0.4301, 0.3777], ["O", 0.1595, 0.2425, 0.5428], ["O", 0.3957, 0.6074, 0.4006], ["O", 0.8765, 0.9842, 0.8561], ["O", 0.1444, 0.8175, 0.7391], ["H", 0.0649, 0.5578, 0.2364], ["H", 0.1099, 0.0269, 0.189], ["H", 0.22, 0.2365, 0.2469], ["H", 0.0903, 0.3592, 0.2419], ["H", 0.5915, 0.9465, 0.854], ["H", 0.5375, 0.0545, 0.8418], ["H", 0.7764, 0.1317, 0.9068], ["H", 0.5031, 0.3166, 0.8847]]}, "definitions": "The barrier for holes is the channel's valence edge less the insulator's, and that for electrons is the insulator's conduction edge less the channel's. By our own rule, the glass's valence edge passes over one filled level for every 20 anions, which in oxides usually puts it 0.2 to 0.7 eV under the highest, and with nitrogen can put it further. Its conduction edge passes over up to as many empty levels that are spread over fewer than ten atoms.", "run_times": ["r²SCAN and HSE06 on the channel in our DFT code, 2 runs (3 to 12 atoms): 22 to 28 s each on 16 vCPUs (AMD EPYC, Intel Xeon).", "melt, quench and vibrations of the glass with PET-MAD, 6 runs (119 atoms): 2,493 to 3,565 s each on 4 vCPUs (AMD EPYC).", "r²SCAN relaxation of the glass in our DFT code, 6 runs (119 atoms): 314 to 859 s each on 16 vCPUs (AMD EPYC).", "levels of the glass in our DFT code, once with HSE06 and twice with dielectric-dependent PBE0, 6 runs (119 atoms): 268 to 503 s each on 16 vCPUs (AMD EPYC, Intel Xeon).", "melt and quench of the film with PET-MAD, 16 runs (147 atoms): 1,758 to 3,210 s each on 4 vCPUs (AMD EPYC).", "relaxation of the sheet on the film with PET-MAD and D3, 16 runs (183 atoms): 460 to 771 s each on 4 vCPUs (AMD EPYC).", "r²SCAN+rVV10 relaxation of the stack in our DFT code, 16 runs (183 atoms): 66 to 204 s each on 16 vCPUs (AMD EPYC, Intel Xeon)."]}